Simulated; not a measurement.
{"formula": "PtAs2", "space_group": "Pa-3", "property": "relaxed structure and ground state", "method": {"name": "PBE0", "program": "dft", "in_general": "The crystal is relaxed with density functional theory in a plane-wave PAW code, using PBE0, a hybrid functional with a quarter of exact exchange, with spin. DFT starts from a learned potential's guess (PET-MAD or PET-OMat) where that lies near the starting structure, and from the starting structure too where the guess goes far. A few collinear magnetic orders are tried wherever a moment survives, and the relaxation keeps the starting symmetry unless such an order lowers it. All this is at 0 K, for perfectly ordered crystals, without zero-point energy, spin–orbit coupling, a Hubbard U or long-range dispersion forces. Here r²SCAN relaxes each crystal first and searches its magnetic orders. PBE0 then relaxes it again on a coarser k-mesh, and its energy is corrected to the usual mesh by the change that r²SCAN shows between the two. In HSE06, where we tested it, that leaves an error of about 2 meV per atom in an insulator, and up to 20 in a metal. Where both functionals give a crystal no moments and a gap of over 0.15 eV, and r²SCAN shows that the coarser mesh displaces its structure, that is corrected in the same way."}, "values": {"volume_Å3_per_atom": 17.81, "density_g_per_cm3": 10.72, "formation_energy_eV_per_atom": -0.662, "band_gap_eV": 1.23, "least_direct_gap_eV": 2.06, "magnetic_order": "none"}, "structure": {"cell": {"a": 5.978}, "sites": [["Pt", "4a", 0, 0, 0], ["As", "8c", 0.3838, 0.3838, 0.3838]], "relaxed_in": "PBE0", "starting_structure": "a measured one from the Crystallography Open Database", "before_relaxation": {"space_group": "Pa-3", "cell": {"a": 5.967}, "sites": [["Pt", "4a", 0, 0, 0], ["As", "8c", 0.383, 0.383, 0.383]]}}, "measured": ["Measured at an unlisted temperature: a = 5.967 Å (Stassen and Heyding, Canadian Journal of Chemistry, 1968; COD 9012408). The relaxed volume is 0.6% larger. In the measured cell, the relaxed fractional coordinates put every atom within 0.01 Å of its measured place."], "notes_on_the_results": {"notes": ["Relaxed PtAs₂: space group Pa-3, 12 atoms in the primitive cell, 17.81 Å³ per atom, 10.72 g/cm³", "Neighbours: Pt has 6 As at 2.50 Å [PtAs₆ octahedron, angles 86 to 94°]. As has 1 As at 2.41 Å and 3 Pt at 2.50 Å.", "Formation energy: −0.662 eV per atom, from fcc Pt (space group Fm-3m, ferromagnetic in the lowest state that our search found in PBE0, unlike the real metal) and grey As (space group R-3m).", "Magnetism: no moments. No lower state with moments came from a search in r²SCAN, or from a start with high spins in PBE0.", "r²SCAN had relaxed the crystal to 18.09 Å³ per atom.", "Band gap (PBE0): 1.23 eV, indirect, from a point near k = (0.39, 0, 0.36) to R. The least direct gap is 2.06 eV, at R. On this structure r²SCAN's gap is 0.44 eV, and its least direct gap is 1.22 eV. Here k is in the reciprocal axes of the conventional cell."]}, "run_times": {"this_calculation": ["r²SCAN single point, 5 runs (12 atoms): from 7 s (54 k-points) to 20 s (256 k-points) on 4 vCPUs, summing to 69 s.", "r²SCAN relaxation (12 atoms, 5×5×5 k-mesh, 4 steps): 22 s on 4 vCPUs (Intel Xeon).", "PBE0 single point, 4 runs (12 atoms): from 23 s (5×5×5 k-mesh) to 2.5 min (54 k-points, spin-polarised) on 16 vCPUs (AMD EPYC), summing to 4.2 min.", "PBE0 relaxation (12 atoms, 54 k-points, 4 steps): 95 s on 16 vCPUs (AMD EPYC).", "r²SCAN single point with band energies, 2 runs (12 atoms, 108 k-points): 28 s (bands at 36 k-points) and 38 s (bands at 66 k-points) on 4 vCPUs (AMD EPYC).", "r²SCAN single point with band energies (12 atoms, 108 k-points, bands at 89 k-points): 8 s on 16 vCPUs (AMD EPYC).", "PBE0 single point with band energies (12 atoms, 5×5×5 k-mesh, bands at 5 k-points): 95 s on 16 vCPUs (AMD EPYC).", "Together these used 2.2 vCPU-hours."]}}